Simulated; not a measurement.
{"formula": "Y2CrAuC", "space_group": "P4/mmm", "property": "optical response and colour of a metal", "method": {"name": "r²SCAN", "program": "dft", "known_error": "In our tests on 21 metals, its reflectance near 633 nm missed the measured one by 4 percentage points in the median, but by 19 to 28 in copper, TiN and AuAl₂, and in an earlier test by 38 in VN."}, "notes": ["The spectrum is that of independent particles, without local fields or spin–orbit coupling. The free electrons' damping isn't calculated, but taken as 0.1 eV. The transitions between bands are smeared by 0.1 eV, and their lifetimes, which would smooth peaks and dips, are left out.", "A reflectance is a flat surface's at normal incidence, and the colour is that of its mirror reflection in daylight. They and ε are means over polarisations. The film is free-standing and has that mean ε, and the sunlight is AM1.5G. The sphere is far smaller than the wavelength, and a value for a range is a mean over photon energy.", "r²SCAN puts the filled d bands of Au too high, so any transitions from them begin too low, in a true metal by some tenths of an eV. These are the figures of the magnetic order that is given, and can change much with that order. The plasma energy and colour can be far off if the moments are false.", "The lowest plasmon is taken as the first energy at which ε₁ rises through zero with an ε₂ under 2, or under 5 if that zero is sharp. The strongest peak of energy loss can lie far higher. Over 8 eV ε₁ often grazes zero, so the plasmon can be many eV wide, and another zero could have counted. Its energy hasn't been tested against measurement.", "The remaining notes are on the crystal's structure and ground state.", "r²SCAN puts the magnetic metals Cr, Fe and Co too low in energy beside many of their compounds, so one that has been made can seem unstable, most of all where that element is among its competing phases.", "r²SCAN can give a metal moments that are too large, or that the real one lacks, and can choose the wrong order."], "values": {"unscreened_plasma_energy_of_free_electrons_eV": 3.83, "least_unscreened_plasma_energy_over_polarisations_eV": 3.18, "polarisation_of_plasmon_and_onset": "along c", "lowest_plasmon_eV": 8.31, "interband_onset_eV": null, "reflectance_percent": {"450 nm": 44, "550 nm": 41, "633 nm": 47, "650 nm": 47}, "permittivity_at_633_nm": {"ε1": 1.2, "ε2": 15}, "interband_ε2": {"0.5 eV": 13, "0.75 eV": 15, "1 eV": 17, "1.25 eV": 16, "1.5 eV": 15, "2 eV": 14, "3 eV": 9.0, "5 eV": 7.0}, "colour_CIELAB": {"L*": 71, "a*": 5, "b*": 0, "C*": 5}, "sunlight_absorbed_by_an_opaque_piece_percent": 52, "daylight_through_a_10_nm_film_percent": 36, "width_of_hyperbolic_range_eV": 0.0, "absorption_of_a_small_sphere_in_water_um2_per_um3": {"400 to 700 nm": 20, "700 to 1350 nm": 7.1}, "mean_interband_ε2_from_800_to_2500_nm": 16}, "structure": {"cell": {"a": 4.99, "c": 3.877}, "sites": [["Y", "2e", 0, 0.5, 0.5], ["Cr", "1a", 0, 0, 0], ["Au", "1c", 0.5, 0.5, 0], ["C", "1b", 0, 0, 0.5]], "relaxed_in": "r²SCAN", "starting_structure": "a calculated one from the Alexandria database"}, "ground_state": {"method": "r²SCAN", "program": "dft", "energy_above_hull_meV_per_atom": 32, "magnetic_order": "ferromagnetic"}, "notes_on_the_results": {"notes": ["The free electrons' plasma energy is 3.83 eV (3.2 across c and 4.9 along c). The plasmon is given for light polarised along c, where the crystal conducts best. That polarisation's ε₁ first rises through zero at 1.82 eV, but with an ε₂ of 13 that is too damped to count as a plasmon. The lowest zero that is sharp, or has little loss, is the plasmon at 8.31 eV.", "Up to 8 eV, the mean ε₂ of the transitions between bands has a local peak of 17 at 1.0 eV. For light polarised along c, the ε₂ of the transitions between bands is already over 1 at 0.3 eV, the lowest energy that is looked at, so no onset is given. A clear window, in which it stays under 1 just above the plasmon, is looked for only where the plasmon lies under 5 eV.", "At 633 nm, depending on the polarisation, it reflects 48% across c and 46% along c, a contrast of 3 points by the unrounded values.", "The absorption of a small sphere of it in water has no strong, clear peak between 0.5 and 5 eV, but rises to 61 μm² per μm³ by 5 eV. The sphere's plasmon needs ε₁ near −3.5 and a small ε₂.", "From 0.71 eV to 1.81 eV, ε₁ is negative for one polarisation and positive for another, and that is the widest of several such stretches. But to count as hyperbolic it has to be larger in size than ε₂ in both, and no such range is 0.05 eV wide. Within that stretch it comes nearest at 0.94 eV, where ε is 8.0 + 17i across c and −14 + 22i along c."]}, "run_times": {"this_property": ["r²SCAN single point with independent-particle optics (5 atoms, 896 k-points, 448-point k-mesh for the optics, 77 bands, k·p interpolation between the k-points, spin-polarised): 55 s on 4 vCPUs (AMD EPYC)."]}}